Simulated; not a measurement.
{"formula": "CdZn4Te4Se", "space_group": "Imm2", "property": "phonon spectrum", "method": {"name": "harmonic phonons by finite displacements in r²SCAN+rVV10", "program": "The DFT code for the forces and phonopy 4.13 for the dynamical matrices, with our own scripts for the force constants, their interpolation and the sums", "known_error": "In our tests of r²SCAN on insulators without moments, the highest optical frequency at Γ, without any longitudinal shift, was typically 1.3% from the measured one (91 crystals) and the entropy at 298 K 1.2% (62), with nine in ten within about 6 and 4%, but one soft polar mode was 30% too low. Those tests had phonopy's usual interpolation, and not this one, which hasn't been tested against measurement. It's least sure for the softest sound waves, which it can make too stiff or too soft, and so for the displacements, above all in layers, chains or molecules."}, "notes": ["The force constants are from frozen waves at 5 distinct wavevectors, on a superlattice that is at least 8 Å across. One 10.5 Å across wasn't run, since it might have passed our limits on one calculation's memory, time or number of runs.", "The LO–TO splitting is from Born charges and ε∞ found by perturbation theory with r²SCAN.", "The optical frequencies at Γ are without the shift of the longitudinal modes.", "On a superlattice under 10 Å across the displacements may be off by 5% or more, since it has few of the long waves on which they rest.", "The sums over the modes are given whether or not the crystal survives to each temperature, and leave out anharmonicity and thermal expansion.", "An instability between the calculated wavevectors could be missed, as could a weak one to a uniform strain.", "The Debye temperature is that of a Debye spectrum with the same mean frequency, and can lie far from the usual one, which rests on the sound waves.", "Wavevectors q are in the reciprocal axes of the conventional cell. After ≡ comes the shortest equivalent one.", "The values leave out spin–orbit coupling.", "The remaining notes are on the crystal's structure and ground state.", "The gap in r²SCAN+rVV10 is typically 20 to 30% too narrow, by our tests.", "With spin–orbit coupling a gap in r²SCAN+rVV10 is usually too narrow, so it needn't be nearer the real one than the gap without."], "structure": {"cell": {"a": 4.304, "b": 21.417, "c": 6.097}, "sites": [["Cd", "2a", 0, 0, 0], ["Zn", "4d", 0, 0.2029, 0.0334], ["Zn", "4d", 0, 0.4032, 0.0313], ["Te", "4d", 0, 0.1029, 0.2845], ["Te", "4d", 0, 0.3027, 0.2844], ["Se", "2b", 0, 0.5, 0.2459]], "relaxed_in": "r²SCAN+rVV10", "starting_structure": "a calculated one, made by putting other elements into a structure from the Materials Project or the Crystallography Open Database and relaxing it with the learned potential PET-OMat"}, "values": {"has_imaginary_modes": false, "highest_frequency_cm-1": 226, "optical_frequencies_at_gamma_cm-1": [41, 41, 51, 56, 58, 60, 67, 71, 101, 102, 140, 144, 153, 155, 171, 174, 176, 176, 178, 178, 179, 180, 184, 188, 189, 197, 217], "highest_longitudinal_frequency_at_gamma_cm-1": 226, "frequencies_at_zone_boundary_cm-1": {"q = (0, 0, 1) ≡ (0, 1, 0)": [23, 24, 34, 35, 47, 49, 52, 55, 57, 62, 74, 75, 125, 130, 149, 151, 157, 174, 175, 176, 177, 177, 179, 180, 180, 184, 187, 197, 203, 226], "q = (0, 1/2, 1/2)": [35, 40, 42, 45, 45, 47, 49, 49, 51, 54, 92, 97, 115, 123, 139, 154, 164, 174, 175, 175, 177, 177, 179, 180, 180, 186, 192, 195, 209, 212], "q = (1/2, 0, 1/2)": [39, 39, 47, 51, 60, 60, 65, 66, 74, 75, 122, 130, 133, 137, 137, 147, 161, 170, 173, 173, 176, 177, 177, 179, 179, 184, 185, 190, 198, 211], "q = (1/2, 1/2, 0)": [45, 47, 52, 54, 56, 59, 61, 61, 68, 70, 113, 116, 128, 134, 149, 151, 166, 174, 174, 174, 175, 177, 178, 178, 180, 186, 187, 193, 202, 208]}, "dispersion_cm-1": {"(ζ, 0, 0)": {"ζ = 0": [0, 0, 0, 41, 41, 51, 56, 58, 60, 67, 71, 101, 102, 140, 144, 153, 155, 171, 175, 176, 176, 178, 179, 179, 184, 188, 189, 197, 208, 217], "ζ = 1/2*": [44, 48, 53, 53, 58, 59, 60, 63, 68, 70, 113, 120, 120, 143, 143, 153, 166, 174, 174, 174, 175, 177, 178, 178, 180, 186, 187, 193, 202, 208], "ζ = 1": [23, 24, 34, 35, 47, 49, 52, 55, 57, 62, 74, 75, 125, 130, 149, 151, 157, 174, 175, 176, 177, 177, 179, 180, 180, 184, 187, 197, 203, 226]}, "(0, ζ, 0)": {"ζ = 0": [0, 0, 0, 41, 41, 51, 56, 58, 60, 67, 71, 101, 102, 140, 144, 155, 155, 172, 174, 176, 176, 178, 179, 180, 182, 184, 188, 197, 201, 226], "ζ = 1/2*": [12, 18, 30, 33, 45, 49, 52, 55, 57, 69, 75, 83, 116, 136, 146, 153, 157, 173, 175, 176, 177, 177, 180, 180, 181, 184, 188, 197, 202, 226], "ζ = 1": [23, 24, 34, 35, 47, 49, 52, 55, 57, 62, 74, 75, 125, 130, 149, 151, 157, 174, 175, 176, 177, 177, 179, 180, 180, 184, 187, 197, 203, 226]}, "(0, 0, ζ)": {"ζ = 0": [0, 0, 0, 41, 41, 51, 56, 58, 60, 67, 71, 101, 102, 140, 144, 153, 157, 171, 174, 176, 178, 178, 179, 180, 183, 185, 189, 191, 214, 217], "ζ = 1/2*": [35, 41, 42, 42, 45, 47, 47, 49, 53, 55, 91, 103, 106, 132, 134, 154, 164, 174, 175, 175, 177, 177, 179, 180, 180, 185, 192, 194, 209, 212], "ζ = 1": [23, 24, 34, 35, 47, 49, 52, 55, 57, 62, 74, 75, 125, 130, 149, 151, 157, 174, 175, 176, 177, 177, 179, 180, 180, 184, 187, 197, 203, 226]}}, "density_of_states": {"bin_width_cm-1": 20, "percent_of_modes": [0, 5, 18, 11, 2, 4, 9, 5, 24, 16, 6, 0]}, "mean_frequency_cm-1": 128, "mean_frequency_by_element_cm-1": {"Cd": 99, "Zn": 141, "Te": 116, "Se": 153}, "debye_temperature_of_the_mean_frequency_K": 245, "widest_gap_cm-1": 0, "zero_point_energy_meV_per_atom": 23.8, "vibrational_free_energy_meV_per_atom": {"50 K": 22, "100 K": 16, "200 K": -10, "298 K": -47, "600 K": -206, "1000 K": -475}, "vibrational_entropy_J_per_K_mol_atoms": {"50 K": 7.0, "100 K": 17.1, "200 K": 31.7, "298 K": 41.1, "600 K": 58.2, "1000 K": 70.9}, "isochoric_heat_capacity_J_per_K_mol_atoms": {"50 K": 10.5, "100 K": 18.5, "200 K": 23.0, "298 K": 24.0, "600 K": 24.7, "1000 K": 24.9}, "isochoric_specific_heat_at_298_K_J_per_g_K": 0.249, "mean_on_site_force_constant_N_per_m": {"Cd": 85, "Zn": 89, "Te": 124, "Se": 126}, "rms_displacement_along_one_axis_at_298_K_Å": {"Cd": 0.136, "Zn": 0.126, "Te": 0.109, "Se": 0.113}, "rms_displacement_along_one_axis_at_0_K_Å": {"Cd": 0.047, "Zn": 0.05, "Te": 0.04, "Se": 0.044}, "rms_displacement_by_axis_at_298_K_Å": {"Cd": {"a": 0.138, "b": 0.136, "c": 0.133}, "Zn": {"a": 0.126, "b": 0.124, "c": 0.128}, "Te": {"a": 0.109, "b": 0.108, "c": 0.11}, "Se": {"a": 0.117, "b": 0.105, "c": 0.117}}}, "ground_state": {"method": "r²SCAN+rVV10", "program": "dft", "energy_above_hull_meV_per_atom": 13, "magnetic_order": "none"}, "notes_on_the_results": {"notes": ["For the interpolation, each force constant, apart from the dipoles' part, which is summed by Ewald's method, is shared among its pair's periodic images, with weights that fall as the seventh power of their distance, and the shares are then adjusted to meet Born and Huang's conditions of rotational invariance and zero stress. That leaves the modes at the superlattice's own wavevectors as they were calculated.", "The zone's boundary is listed only where a wave doubles the cell. The softest mode there has 66% of its kinetic energy on Te and 34% on Zn, and moves the atoms mostly along a.", "The spectrum has no gap wider than 6 cm⁻¹.", "The dispersion's lines are in the reciprocal axes of the conventional cell, and run from Γ up to the wave that doubles the primitive cell. A point with * is interpolated, which is least sure for the lowest branches, and can make a real mode imaginary, or an imaginary one real. At ζ = 0 the longitudinal modes have their shift for that direction. On a superlattice under 10 Å across, a low mode with * can be off by half or more, as one was in our test of HfVGe."]}, "run_times": {"this_property": ["r²SCAN+rVV10 single point (10 atoms, 120 k-points): 54 s on 4 vCPUs (AMD EPYC).", "r²SCAN+rVV10 single point, 81 runs: from 18 s (10 atoms, 120 k-points) to 70 s (20 atoms, 60 k-points) on 16 vCPUs (AMD EPYC), summing to 63 min.", "r²SCAN DFPT permittivity and Born charges with their ground state (10 atoms, 64 k-points, 432-point k-mesh for the density and further k-points of its own for the field's response): 1.7 min on 16 vCPUs (AMD EPYC).", "phonopy, phonon spectrum and thermal properties from given force constants (10 atoms): 3 s on 4 vCPUs (AMD EPYC).", "phonopy, phonon spectrum and thermal properties from given force constants (10 atoms): 18 s on 1 vCPU (Intel Xeon).", "phonopy, phonon density of states from given force constants (10 atoms): 8 s on 1 vCPU (Intel Xeon).", "phonopy, phonon dispersion from given force constants (10 atoms): 1 s on 1 vCPU (Intel Xeon).", "Together these used 17 vCPU-hours."]}}